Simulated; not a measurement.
{"formula": "AgMgInF6", "space_group": "P4_2nm", "property": "a calculation that gave no result", "of": {"calculation": "a switching path"}, "method": {"name": "a switching path, for the crystal as relaxed in r²SCAN", "program": "The DFT code for the ground state"}, "notes": ["The remaining notes are on the crystal's structure and ground state.", "r²SCAN puts Cu's and Ag's filled d levels too high, so such a compound's gap is typically 1 to 2 eV too narrow, and can close."], "structure": {"cell": {"a": 5.036, "c": 9.84}, "sites": [["Ag", "2a", 0, 0, 0], ["Mg", "2a", 0, 0, 0.3309], ["In", "2a", 0, 0, 0.6697], ["F", "4c", 0.1721, 0.1721, 0.4954], ["F", "4c", 0.2102, 0.2102, 0.1954], ["F", "4c", 0.2222, 0.2222, 0.8083]], "relaxed_in": "r²SCAN", "starting_structure": "a calculated one from the Alexandria database"}, "ground_state": {"method": "r²SCAN", "program": "dft", "energy_above_hull_meV_per_atom": 39, "magnetic_order": "none"}, "notes_on_the_results": {"notes": ["The polarisation would be the change from a reference, a non-polar structure halfway to the reversed crystal, and each one that DFT was given couldn't be relaxed, or changed too far as it relaxed. The search found only far references, which take a large shear, or a shift of over 1.2 Å for some atom or 0.56 Å as a root mean square. A real crystal may well not switch by so long a route."]}, "run_times": {"this_calculation": ["r²SCAN relaxation, 2 runs (18 atoms, 40 k-points): 11 s (2 steps) and 29 s (15 steps) on 16 vCPUs (Intel Xeon).", "r²SCAN single point (18 atoms, 140 k-points): 16 s on 16 vCPUs (Intel Xeon).", "Together these used 15 vCPU-minutes."]}}